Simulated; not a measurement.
{"formula": "FeNbMoO6", "space_group": "P4_2nm", "property": "phonon spectrum", "method": {"name": "harmonic phonons by finite displacements in r²SCAN+U", "program": "Our DFT code for the forces and phonopy 4.13 for the interpolation, with our own scripts for the force constants and sums", "known_error": "In our tests of r²SCAN, 11 of 136 crystals with a measured structure had an imaginary mode, and in 7 crystals whose lowest mode was at 20i to 73i cm⁻¹, VASP's lay within 9 cm⁻¹ of it."}, "notes": ["The force constants are from frozen waves at 6 distinct wavevectors, on a superlattice that is at least 9 Å across.", "The LO–TO splitting is from Born charges and ε∞ found by perturbation theory in our DFT code with PBEsol+U, on the crystal as relaxed in PBEsol+U, with a U of 3.5 eV on Fe and 4.38 eV on Mo, so the longitudinal modes and the highest frequency are less sure than the rest.", "The zone's boundary is listed only where a wave doubles the cell.", "The dispersion's lines are in the reciprocal axes of the conventional cell, and run from Γ up to the wave that doubles the primitive cell. A point with * is interpolated, which is least sure for the lowest branches, and can make a real mode imaginary. At ζ = 0 the longitudinal modes have their shift for that direction. On a superlattice under 10 Å across, a low mode with * can be off by half or more, as one was in our test of HfVGe.", "A negative frequency is an imaginary one.", "The remaining notes are on the crystal's structure and ground state.", "The gap in r²SCAN+U may be too narrow, but a U on Mo or W can also open a gap in a crystal that is really a metal.", "r²SCAN+U can choose the wrong magnetic order, or give one to a crystal that really has none."], "caution": "Some of these results are doubtful; see the notes after them.", "structure": {"cell": {"a": 4.683, "c": 9.362}, "sites": [["Fe", "2a", 0, 0, 0], ["Nb", "2a", 0, 0, 0.3382], ["Mo", "2a", 0, 0, 0.6652], ["O", "4c", 0.1934, 0.1934, 0.497], ["O", "4c", 0.2077, 0.2077, 0.8201], ["O", "4c", 0.2151, 0.2151, 0.1766]], "relaxed_in": "r²SCAN+U (U = 2.5 eV on Fe and 2.7 eV on Mo)", "starting_structure": "a calculated one from the Alexandria database"}, "values": {"has_imaginary_modes": true, "most_imaginary_frequency_cm-1": -37, "most_imaginary_at": "A", "highest_frequency_cm-1": 842, "optical_frequencies_at_gamma_cm-1": [19, 19, 129, 131, 131, 133, 157, 157, 195, 199, 199, 215, 215, 234, 237, 238, 238, 241, 280, 283, 283, 294, 294, 307, 307, 312, 374, 374, 398, 400, 407, 407, 420, 420, 431, 431, 456, 493, 493, 503, 561, 561, 579, 588, 588, 603, 631, 655, 698, 821, 842], "frequencies_at_zone_boundary_cm-1": {"A": [-37, -37, 75, 75, 123, 123, 137, 143, 176, 176, 180, 182, 185, 185, 229, 229, 243, 243, 244, 247, 268, 282, 296, 299, 302, 317, 320, 355, 360, 360, 367, 367, 386, 400, 404, 404, 425, 425, 438, 438, 457, 468, 472, 472, 555, 555, 598, 598, 636, 656, 780, 787, 787, 795], "M": [-33, -33, 68, 68, 102, 102, 122, 122, 160, 160, 208, 208, 221, 221, 221, 221, 245, 245, 266, 266, 271, 271, 299, 299, 318, 318, 318, 318, 319, 319, 385, 385, 394, 394, 398, 398, 421, 421, 453, 453, 465, 465, 470, 470, 554, 554, 598, 598, 647, 647, 780, 780, 795, 795], "R": [-28, -28, 128, 128, 137, 137, 147, 147, 160, 160, 179, 179, 195, 195, 215, 215, 242, 242, 247, 247, 257, 257, 270, 270, 305, 305, 313, 313, 356, 356, 369, 369, 375, 375, 415, 415, 428, 428, 470, 470, 483, 483, 515, 515, 554, 554, 630, 630, 649, 649, 784, 784, 802, 802], "X": [-26, -26, 125, 125, 140, 140, 153, 153, 160, 160, 165, 165, 204, 204, 214, 214, 242, 242, 262, 262, 269, 269, 270, 270, 287, 287, 310, 310, 349, 349, 366, 366, 391, 391, 400, 400, 436, 436, 462, 462, 488, 488, 513, 513, 564, 564, 623, 623, 654, 654, 774, 774, 813, 813], "Z": [-9, -9, 64, 64, 82, 82, 120, 120, 155, 155, 168, 168, 178, 178, 202, 202, 238, 238, 270, 270, 280, 280, 284, 284, 299, 299, 304, 304, 382, 382, 401, 401, 408, 408, 411, 411, 433, 433, 458, 458, 488, 488, 563, 563, 586, 586, 588, 588, 632, 632, 702, 702, 835, 835]}, "dispersion_cm-1": {"(ζ, 0, 0)": {"ζ = 0": [0, 0, 0, 19, 61, 129, 131, 133, 134, 157, 166, 195, 199, 215, 215, 228, 234, 237, 239, 241, 280, 281, 283, 288, 294, 294, 307, 312, 351, 374, 379, 398, 400, 407, 408, 420, 421, 431, 431, 456, 493, 503, 540, 561, 579, 587, 588, 603, 631, 655, 698, 768, 821, 842], "ζ = 1/4*": [35, 59, 93, 94, 116, 122, 130, 133, 158, 169, 178, 191, 192, 197, 202, 218, 231, 234, 248, 258, 270, 277, 286, 290, 294, 296, 299, 303, 353, 363, 372, 383, 385, 403, 403, 413, 432, 433, 446, 459, 484, 496, 516, 537, 568, 575, 605, 618, 648, 663, 728, 783, 810, 833], "ζ = 11/24*": [-27, -17, 123, 126, 138, 139, 152, 153, 160, 163, 166, 166, 199, 205, 214, 216, 240, 244, 260, 261, 265, 270, 272, 272, 284, 291, 309, 311, 345, 353, 366, 367, 387, 394, 399, 401, 435, 436, 461, 463, 487, 489, 509, 517, 562, 565, 621, 625, 651, 658, 767, 780, 809, 816], "ζ = 1/2": [-26, -26, 125, 125, 140, 140, 153, 153, 160, 160, 165, 165, 204, 204, 214, 214, 242, 242, 262, 262, 269, 269, 270, 270, 287, 287, 310, 310, 349, 349, 366, 366, 391, 391, 400, 400, 436, 436, 462, 462, 488, 488, 513, 513, 564, 564, 623, 623, 654, 654, 774, 774, 813, 813]}, "(ζ, ζ, 0)": {"ζ = 0": [0, 0, 0, 19, 61, 129, 131, 133, 134, 157, 166, 195, 199, 215, 215, 228, 234, 237, 239, 241, 280, 281, 283, 288, 294, 294, 307, 312, 351, 374, 379, 398, 400, 407, 408, 420, 421, 431, 431, 456, 493, 503, 540, 561, 579, 587, 588, 603, 631, 655, 698, 768, 821, 842], "ζ = 1/4*": [41, 50, 75, 79, 122, 127, 142, 155, 158, 170, 177, 180, 206, 218, 220, 222, 230, 241, 248, 255, 264, 270, 271, 287, 295, 300, 308, 322, 343, 359, 360, 367, 398, 404, 407, 408, 418, 438, 450, 452, 483, 487, 491, 555, 558, 569, 593, 598, 641, 655, 748, 792, 803, 832], "ζ = 1/2": [-33, -33, 68, 68, 102, 102, 122, 122, 160, 160, 208, 208, 221, 221, 221, 221, 245, 245, 266, 266, 271, 271, 299, 299, 318, 318, 318, 318, 319, 319, 385, 385, 394, 394, 398, 398, 421, 421, 453, 453, 465, 465, 470, 470, 554, 554, 598, 598, 647, 647, 780, 780, 795, 795]}, "(0, 0, ζ)": {"ζ = 0": [0, 0, 0, 19, 19, 129, 131, 131, 133, 157, 157, 195, 199, 199, 215, 216, 234, 237, 239, 239, 270, 283, 283, 294, 294, 307, 307, 312, 374, 374, 398, 400, 407, 407, 413, 421, 431, 431, 456, 460, 493, 493, 561, 561, 579, 588, 588, 589, 630, 631, 691, 698, 827, 842], "ζ = 5/24*": [-14, -14, 36, 36, 54, 116, 116, 135, 137, 161, 161, 182, 192, 202, 202, 207, 237, 237, 248, 253, 272, 284, 284, 296, 296, 306, 306, 306, 376, 376, 401, 402, 405, 405, 412, 419, 431, 431, 456, 460, 491, 491, 562, 562, 581, 588, 588, 589, 631, 631, 695, 701, 829, 841], "ζ = 1/4*": [-13, -13, 40, 40, 64, 111, 111, 137, 139, 163, 163, 178, 186, 202, 202, 203, 237, 237, 252, 256, 272, 284, 284, 296, 296, 303, 305, 305, 377, 377, 403, 403, 405, 405, 412, 418, 432, 432, 456, 460, 491, 491, 562, 562, 581, 588, 588, 588, 631, 632, 696, 701, 830, 840], "ζ = 1/2": [-9, -9, 64, 64, 82, 82, 120, 120, 155, 155, 168, 168, 178, 178, 202, 202, 238, 238, 270, 270, 280, 280, 284, 284, 299, 299, 304, 304, 382, 382, 401, 401, 408, 408, 411, 411, 433, 433, 458, 458, 488, 488, 563, 563, 586, 586, 588, 588, 632, 632, 702, 702, 835, 835]}}, "density_of_states": {"bin_width_cm-1": 50, "percent_of_modes": [2, 3, 8, 11, 10, 12, 6, 9, 9, 8, 2, 5, 4, 2, 1, 4, 3], "percent_imaginary": 0.4}, "mean_frequency_cm-1": null, "zero_point_energy_meV_per_atom": null, "vibrational_entropy_J_per_K_mol_atoms": null, "isochoric_heat_capacity_J_per_K_mol_atoms": null}, "ground_state": {"method": "r²SCAN+U", "program": "our DFT code", "energy_above_hull_meV_per_atom": 56, "magnetic_order": "antiferromagnetic"}, "notes_on_the_results": {"notes": ["There are imaginary modes at 5 of the 6 wavevectors that were calculated. The lowest calculated mode is 37i cm⁻¹ at A. It has 56% of its kinetic energy on Nb, 28% on Mo and 11% on Fe, and moves the atoms mostly perpendicular to c. Nb moves furthest. So the crystal would distort at 0 K, unless zero-point motion prevents it. Heat can make such a structure stable, which harmonic phonons can't show.", "The optical frequencies at Γ are without the shift of the longitudinal modes, which takes none above the highest.", "The sums over the modes don't count as values, since they need every mode to be real. With every imaginary mode, which is 0.4% of all, taken as a real one of the same size, the sums over the zone give a mean frequency of 356 cm⁻¹, a zero-point energy of 66.3 meV per atom, and at 298 K an entropy of 19.6 and a heat capacity of 19.1 J/(K·mol of atoms). The lowest gap in the spectrum runs from 665 to 691 cm⁻¹.", "The forces are those of its calculated antiferromagnetic order at 0 K."]}, "run_times": {"this_property": ["Our DFT code, r²SCAN+U single point, 28 runs (36 atoms, 256 k-points, spin-polarised): 2.0 to 19 min each on 16 vCPUs, summing to 2.8 h.", "Our DFT code, r²SCAN+U single point, 46 runs (72 atoms, 128 k-points, spin-polarised): 2.4 to 12 min each on 32 vCPUs, summing to 3.9 h.", "Our DFT code, PBEsol+U single point, 2 runs (36 atoms, 32 k-points, spin-polarised): 23 to 30 s each on 4 vCPUs (Intel Xeon).", "Our DFT code, PBEsol+U single point (36 atoms, 100 k-points, spin-polarised): 26 s on 16 vCPUs (Intel Xeon).", "Our DFT code, PBEsol+U search for the lowest filling of the orbitals (36 atoms, 9 k-points, spin-polarised, light settings): 2.0 min on 4 vCPUs (Intel Xeon).", "Our DFT code, PBEsol+U relaxation (36 atoms, 32 k-points, spin-polarised, 7 steps): 26 s on 16 vCPUs (AMD EPYC).", "Our DFT code, PBEsol+U single point with band energies, 4 runs (36 atoms, 100 k-points, spin-polarised): from 16 s (bands at 15 k-points) to 1.7 min (bands at 41 k-points) on 16 vCPUs, summing to 3.0 min.", "Our DFT code, PBEsol+U DFPT permittivity and Born charges with their ground state (36 atoms, 75 k-points, 144-point k-mesh for the field's response in a reduced basis, spin-polarised): 5.8 min on 32 vCPUs (AMD EPYC).", "phonopy, phonon spectrum and thermal properties from given force constants (18 atoms): 3 s on 4 vCPUs (AMD EPYC).", "phonopy, phonon density of states from given force constants (18 atoms): 2 s on 4 vCPUs (AMD EPYC).", "phonopy, phonon dispersion from given force constants (18 atoms): 2 s on 4 vCPUs (AMD EPYC).", "Together these used 174 vCPU-hours."]}}